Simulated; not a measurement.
{"formula": "NaAc2InTe4", "space_group": "P2/m", "property": "refractive index and optical absorption", "method": {"name": "r²SCAN+rVV10 by independent particles, moved to HSE06's gap, without excitons, local fields, phonons or spin–orbit coupling", "program": "dft", "known_error": "In our tests on 54 crystals with direct gaps over 1.2 eV, it missed the refractive index measured below the gap by 3% on average, while Abbe numbers were about a quarter too high, and absorption near the edge was often only half the measured."}, "notes": ["If p, d or f levels of Te form a band edge, spin–orbit coupling mixes them, which can brighten a weak or forbidden transition, though not one that parity forbids, and can shrink the spread between polarisations.", "The onsets share the error of HSE06's gap. In our tests on 150 semiconductors to which it gave 1 to 4 eV, HSE06 missed the measured gap by 0.3 eV on average, and was up to about 1 eV too narrow in ionic ones.", "Coordinates of k are in the reciprocal axes of the conventional cell.", "The remaining notes are on the crystal's structure and ground state.", "Without spin–orbit coupling, a narrow gap in r²SCAN+rVV10 of a compound of Sb, Te, Hg or Tl can be too wide as well as too narrow."], "caution": "Some of these results are doubtful; see the notes after them.", "structure": {"cell": {"a": 8.247, "b": 4.756, "c": 8.214, "beta": 109.59}, "sites": [["Na", "1a", 0, 0, 0], ["In", "1e", 0.5, 0.5, 0], ["Ac", "1f", 0, 0.5, 0.5], ["Ac", "1g", 0.5, 0, 0.5], ["Te", "2m", 0.2463, 0, 0.7425], ["Te", "2n", 0.2498, 0.5, 0.2548]], "relaxed_in": "r²SCAN+rVV10", "starting_structure": "a calculated one from the Alexandria database"}, "values": {"refractive_index_at_long_wavelengths": 2.75, "electronic_permittivity": 7.57, "refractive_index_at_589_nm": 3.19, "refractive_index_at_589_nm_by_polarisation": {"nearly perpendicular to the ab plane": 3.16, "at 8° from a": 3.2, "along b": 3.22}, "birefringence_at_long_wavelengths": 0.052, "birefringence_at_589_nm": 0.06, "abbe_number": null, "onset_of_direct_absorption_at_1_per_μm_eV": 2.02, "onset_above_band_gap_eV": 0.94, "onset_of_direct_absorption_at_10_per_μm_eV": 3.03, "direct_absorption_at_589_nm_per_μm": 1.6, "efficiency_of_an_ideal_solar_cell_0.5_μm_thick_by_direct_absorption_percent": 11.1}, "ground_state": {"method": "r²SCAN+rVV10", "program": "dft", "energy_above_hull_meV_per_atom": 67, "magnetic_order": "none"}, "notes_on_the_results": {"notes": ["Every transition is moved up by 0.26 eV, which makes the least direct gap 1.53 eV, as in HSE06. The band gap in HSE06 is 1.09 eV, and without phonons nothing is absorbed between the two.", "The transition across r²SCAN+rVV10's least direct gap, at the zone-boundary point k = (0, 0, 0.5), is weak: its Kane energy 2|p|²/m is 0.04 eV, as a mean over polarisations. The first transition at that point whose mean Kane energy is 1 eV or more lies 1.54 eV higher.", "Direct absorption that is under 1 per μm, but can still matter in a thick piece, begins at the least direct gap of 1.53 eV.", "Some polarisation reaches 1 per μm at 1.98 eV, and at 2.15 eV all of them do, a spread of 0.18 eV. The first polarisation lies at 45° from a and the last at 21° from a, 66° apart.", "Up to 9 eV, the mean ε₂, smoothed by 0.1 eV, has peaks of 15 at 3.5 eV and 11 at 4.8 eV.", "Light of 589 nm lies above the direct gap, so the index there is the real part of a complex one, which we haven't tested and which can change fast with the wavelength. The mean index rises by 0.3131 from 656 to 486 nm, for an Abbe number of 7.0, which doesn't count, since the crystal absorbs at or near those wavelengths.", "Sunlight (AM1.5G) offers 44.5 mA/cm² above the band gap of 1.09 eV, of which a film 500 nm thick on a mirror, with no reflection at its front, absorbs 15.7 by direct transitions. With only the radiative loss of a perfect absorber with that gap, a film's efficiency would be 11.1%. With so indirect a gap a real film also absorbs with a phonon's help, as silicon does, and could be far more efficient."]}, "run_times": {"this_property": ["HSE06 single point with band energies (8 atoms, 54 k-points, bands at 5 k-points): 30 s on 32 vCPUs (Intel Xeon).", "r²SCAN+rVV10 single point with independent-particle optics, 2 runs (8 atoms, 120 k-points): 90 s (1 k-point for the optics, 39 empty bands) and 20 min (76 empty bands, k·p interpolation between the k-points) on 4 vCPUs (Intel Xeon).", "Together these used 1.7 vCPU-hours."]}}